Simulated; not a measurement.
{"formula": "CaMg2Cu9", "space_group": "P6_3/mmc", "property": "optical response and colour of a metal", "method": {"name": "r²SCAN", "program": "dft", "known_error": "In our tests on 21 metals, its reflectance near 633 nm missed the measured one by 4 percentage points in the median, but by 19 to 28 in copper, TiN and AuAl₂, and in an earlier test by 38 in VN."}, "notes": ["The spectrum is that of independent particles, without local fields or spin–orbit coupling. The free electrons' damping isn't calculated, but taken as 0.1 eV. The transitions between bands are smeared by 0.1 eV, and their lifetimes, which would smooth peaks and dips, are left out.", "A reflectance is a flat surface's at normal incidence, and the colour is that of its mirror reflection in daylight. They and ε are means over polarisations. The film is free-standing and has that mean ε, and the sunlight is AM1.5G. The sphere is far smaller than the wavelength, and a value for a range is a mean over photon energy.", "r²SCAN puts the filled d bands of Cu too high, so any transitions from them begin too low, in a true metal by some tenths of an eV.", "The lowest plasmon is taken as the first energy at which ε₁ rises through zero with an ε₂ under 2, or under 5 if that zero is sharp. The strongest peak of energy loss can lie far higher. Over 8 eV ε₁ often grazes zero, so the plasmon can be many eV wide, and another zero could have counted. Its energy hasn't been tested against measurement."], "structure": {"cell": {"a": 4.989, "c": 15.966}, "sites": [["Ca", "2c", "1/3", "2/3", 0.25], ["Mg", "4f", "1/3", "2/3", 0.0325], ["Cu", "2a", 0, 0, 0], ["Cu", "2b", 0, 0, 0.25], ["Cu", "2d", "1/3", "2/3", 0.75], ["Cu", "12k", 0.1681, 0.3362, 0.623]], "relaxed_in": "r²SCAN", "starting_structure": "a calculated one from the Open Quantum Materials Database"}, "values": {"unscreened_plasma_energy_of_free_electrons_eV": 5.24, "least_unscreened_plasma_energy_over_polarisations_eV": 4.51, "polarisation_of_plasmon_and_onset": "along c", "lowest_plasmon_eV": 9.03, "interband_onset_eV": null, "reflectance_percent": {"450 nm": 62, "550 nm": 69, "633 nm": 77, "650 nm": 79}, "permittivity_at_633_nm": {"ε1": -14, "ε2": 8.7}, "interband_ε2": {"0.5 eV": 133, "0.75 eV": 86, "1 eV": 36, "1.25 eV": 17, "1.5 eV": 11, "2 eV": 8.4, "3 eV": 6.9, "5 eV": 4.4}, "plasmonic_quality_−ε1/ε2_at_633_nm": 1.6, "colour_CIELAB": {"L*": 87, "a*": 3, "b*": 7, "C*": 7}, "sunlight_absorbed_by_an_opaque_piece_percent": 21, "daylight_through_a_10_nm_film_percent": 38, "width_of_hyperbolic_range_eV": 0.0, "absorption_of_a_small_sphere_in_water_um2_per_um3": {"400 to 700 nm": 23, "700 to 1350 nm": 1.9}, "mean_interband_ε2_from_800_to_2500_nm": 49}, "ground_state": {"method": "r²SCAN", "program": "dft", "energy_above_hull_meV_per_atom": 0, "magnetic_order": "none"}, "notes_on_the_results": {"notes": ["The free electrons' plasma energy is 5.24 eV (4.5 across c and 6.5 along c). The plasmon is given for light polarised along c, where the crystal conducts best. With the transitions between bands, the lowest plasmon lies at 9.03 eV, where that polarisation's ε₁ rises through zero and ε₂, with the free electrons' part, is 1.6.", "For light polarised along c, the ε₂ of the transitions between bands is already over 1 at 0.3 eV, the lowest energy that is looked at, so no onset is given. A clear window, in which it stays under 1 just above the plasmon, is looked for only where the plasmon lies under 5 eV.", "At 633 nm, depending on the polarisation, it reflects 75% across c and 81% along c, a contrast of 6 points.", "The absorption of a small sphere of it in water has no strong, clear peak between 0.5 and 5 eV, but rises to 110 μm² per μm³ by 5 eV. The sphere's plasmon needs ε₁ near −3.5 and a small ε₂."]}, "run_times": {"this_property": ["r²SCAN single point with independent-particle optics (24 atoms, 243 k-points, 116 empty bands, k·p interpolation between the k-points): 56 min on 16 vCPUs (AMD EPYC)."]}}